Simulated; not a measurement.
{"formula": "Rb3BP2", "space_group": "C2/c", "property": "band gap", "method": {"name": "HSE06, without phonons or spin–orbit coupling, but for the values that name the coupling", "program": "dft", "known_error": "In our tests on 150 semiconductors to which it gave 1 to 4 eV, HSE06 missed the measured gap by 0.3 eV on average, and was up to about 1 eV too narrow in ionic ones."}, "notes": ["HSE06's band edges were sought on its k-mesh, at points where the ground state's bands lie at or near their edges, and where its own levels pointed to a narrower gap. So a place that symmetry doesn't fix is usually taken from those bands, and is only rough.", "Coordinates of k are in the reciprocal axes of the conventional cell."], "values": {"band_gap_eV": 2.43, "gap_type": "indirect", "valence_top_at": "zone-boundary point k = (0, 1, 0)", "conduction_bottom_at": "Γ", "least_direct_gap_eV": 2.58, "least_direct_gap_at": "near k = (0.58, 0, −0.45)", "band_gap_with_spin_orbit_eV": 2.42}, "structure": {"cell": {"a": 9.472, "b": 9.154, "c": 9.412, "beta": 110.79}, "sites": [["Rb", "4e", 0, 0.1545, 0.25], ["Rb", "8f", 0.2069, 0.4493, 0.9836], ["B", "4e", 0, 0.7829, 0.25], ["P", "8f", 0.1221, 0.22, 0.6447]], "relaxed_in": "r²SCAN+rVV10", "starting_structure": "a measured one from the Crystallography Open Database"}, "ground_state": {"method": "r²SCAN+rVV10", "program": "dft", "energy_above_hull_meV_per_atom": 0, "band_gap_eV": 2.05, "magnetic_order": "none"}, "notes_on_the_results": {"notes": ["The gap with spin–orbit coupling is HSE06's, less the 0.01 eV that the coupling takes from the gap in r²SCAN on this structure."]}, "run_times": {"this_property": ["HSE06 single point with band energies (12 atoms, 30 k-points, bands at 7 k-points): 30 s on 16 vCPUs (AMD EPYC).", "r²SCAN single point, 2 runs (12 atoms): 8 s (30 k-points) and 15 s (96 k-points) on 4 vCPUs (AMD EPYC).", "r²SCAN single point with band energies (12 atoms, 30 k-points, bands at 72 k-points): 15 s on 16 vCPUs (AMD EPYC).", "r²SCAN single point with band energies, 2 runs (12 atoms, 30 k-points): 13 s (bands at 15 k-points) and 15 s (bands at 30 k-points) on 4 vCPUs (AMD EPYC).", "r²SCAN+SOC single point with band energies (12 atoms, 30 k-points, with a search for the band edges over many further k-points): 16 s on 16 vCPUs (AMD EPYC).", "Together these used 20 vCPU-minutes.", "Of these, the runs added for a study of the band edges with spin–orbit coupling (methods run: r²SCAN, r²SCAN+SOC) used 12 vCPU-minutes.", "A calculation may also rest on runs that weren't added for it."]}}